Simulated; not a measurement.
{"formula": "OsBr5", "space_group": "P-1", "property": "magnetic ordering temperature, exchange couplings and magnons", "method": {"name": "r²SCAN+rVV10 fit to collinear orders' energies, with a classical Monte Carlo", "program": "The DFT code and UppASD 6.0.2", "known_error": "On insulators in our tests, it came within a quarter of the measured ordering temperature for 8 of 17, and was mostly too high."}, "notes": ["These values belong to the calculated collinear order, which may well not be the real one, and another order would have others.", "The couplings are from the energies of collinear orders, with the relaxed crystal held. 22 runs were made, in cells of up to 24 atoms. The k-meshes have 36 to 75 points.", "The Curie–Weiss temperature is much rougher than an ordering temperature, and can have the wrong sign where couplings compete.", "A coupling's neighbours are the number of such pairs that an atom of its first site has, on average.", "With the same couplings, quantum spins S would have mean-field and Curie–Weiss temperatures (S + 1)/S times as large as these classical ones.", "The values leave out spin–orbit coupling.", "The remaining notes are on the crystal's structure and ground state.", "Without a U, the gap in r²SCAN+rVV10 of a compound with moments on an open d shell can be several times too narrow.", "With spin–orbit coupling a gap in r²SCAN+rVV10 is usually too narrow, so it needn't be nearer the real one than the gap without.", "The magnetic orders were compared without spin–orbit coupling, which is strong on Os, and can change which is lowest.", "r²SCAN+rVV10 can choose the wrong magnetic order, or give one to a crystal that really has none."], "caution": "Some of these results are doubtful; see the notes after them.", "values": {"neel_temperature_K": null, "mean_field_temperature_K": null, "curie_weiss_temperature_K": -399, "model_keeps_the_order": null, "magnon_bandwidth_meV": null, "mean_spins_with_what_they_induce_μB": {"Os": 3.0}, "chief_couplings": [{"pair": "Os–Os", "distance_Å": 3.91, "neighbours": 1, "spins": "opposed", "J_meV": -7.4}, {"pair": "Os–Os", "distance_Å": 6.08, "neighbours": 1, "spins": "opposed", "J_meV": -20.8}, {"pair": "Os–Os", "distance_Å": 6.08, "neighbours": 1, "spins": "parallel", "J_meV": -19.3}, {"pair": "Os–Os", "distance_Å": 6.35, "neighbours": 2, "spins": "opposed", "J_meV": -14.4}, {"pair": "Os–Os", "distance_Å": 6.76, "neighbours": 1, "spins": "opposed", "J_meV": -5.3}, {"pair": "Os–Os", "distance_Å": 6.93, "neighbours": 2, "spins": "opposed", "J_meV": -6.1}, {"pair": "Os–Os", "distance_Å": 6.96, "neighbours": 2, "spins": "parallel", "J_meV": -1.3}, {"pair": "Os–Os", "distance_Å": 6.99, "neighbours": 1, "spins": "parallel", "J_meV": -2.5}, {"pair": "Os–Os", "distance_Å": 7.08, "neighbours": 1, "spins": "opposed", "J_meV": -2.8}, {"pair": "Os–Os", "distance_Å": 7.4, "neighbours": 1, "spins": "parallel", "J_meV": -1.5}]}, "structure": {"cell": {"a": 6.345, "b": 6.928, "c": 9.361, "alpha": 109, "beta": 90.65, "gamma": 116.96}, "sites": [["Os", "2i", 0.1038, 0.2128, 0.2154], ["Br", "2i", 0.0741, 0.8132, 0.5636], ["Br", "2i", 0.1205, 0.6117, 0.8484], ["Br", "2i", 0.2509, 0.1891, 0.9556], ["Br", "2i", 0.3158, 0.0121, 0.255], ["Br", "2i", 0.4539, 0.5852, 0.3389]], "relaxed_in": "r²SCAN+rVV10", "starting_structure": "a calculated one from the Open Quantum Materials Database"}, "ground_state": {"method": "r²SCAN+rVV10", "program": "dft", "energy_above_hull_meV_per_atom": 0, "magnetic_order": "antiferromagnetic"}, "notes_on_the_results": {"notes": ["They are fitted to E = −Σ J e·e over pairs of unit vectors, so a positive J favours parallel spins. There are 10 couplings, out to 7.4 Å, which take in those of longer bonds. The fit misses the energies by 0.83 meV per spin, where those energies span 78 meV per spin. With only 7 of the couplings it misses by 2.1, so the others may be standing in for something else, and the results are rough.", "All of one atom's couplings add up to: Os +51.2 meV. In such a sum each counts as positive where it favours this order. In the model, parallel spins lie 77 meV per spin above this order, with the structure held.", "Cooled in UppASD, the model ends in a spiral or canted state, 1.1 meV per spin below this order. That gain is 4.2% of the cooled state's energy. In that state the Os–Os pairs at 6.08 Å that are parallel in this order have a mean cosine of +0.19, and the Os–Os pairs at 6.08 Å that are opposed in this order have a mean cosine of −0.72. The gain is under twice what the fit misses its own energies by, so it doesn't show which state is really lower.", "In a classical Monte Carlo (UppASD) the cooled state orders at 106 K, against 204 K in mean field. Since that state isn't the collinear order that was calculated, neither of its temperatures is given as a value.", "The remaining notes are on the crystal's structure and ground state.", "A non-collinear magnetic order, of which none was calculated, is likely to be lower."]}, "run_times": {"this_property": ["r²SCAN+rVV10 single point, 22 runs (spin-polarised): from 6 s (12 atoms, 75 k-points) to 31 s (24 atoms, 36 k-points) on 16 vCPUs, summing to 4.6 min.", "UppASD, classical Heisenberg Monte Carlo temperature scan with the model's ground state (4 spins and 26 couplings per cell, supercells of some thousands of spins): 3.7 min on 16 vCPUs (AMD EPYC).", "Together these used 2.2 vCPU-hours."]}}